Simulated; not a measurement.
{"material": "Mo(110) on IrO₂(100) (rutile structure)", "family": "metal films on ceramics with which they would react", "design": {"metal": "Mo(110)", "substrate": "IrO2(100)"}, "interface": "Mo(110) on IrO₂(100) (rutile structure)", "metal_structure": "bcc", "model": "A clean film on a clean face, at 0 K. It is strained to a common cell with at least six of its atoms to a layer, and never to a smaller one or a multiple of that, even where the two lattices match, so it usually meets the face at many different sites. The work of adhesion is the work to part them, or twice the metal's surface energy if that is less. The contact angle follows from it by the Young–Dupré equation.", "method": "r²SCAN+rVV10 with PAW at 450 eV, in the DFT code. The learned potential PET-MAD searched for the face's reconstruction and the film's placing, and DFT relaxed the lowest that it found, with the ceramic's lower half held and the film's outer layers rigid. There is no dipole correction. Each material's crystal and surface energy, and an insulator's band edges, were calculated once beforehand, and aren't among this design's timed runs.", "check_against_measurements": {"summary": "This method failed its check. On 45 pairs that would react, changes in the work of adhesion were 1.3 J/m² from those of liquid drops, mostly read at second hand, where 0.45 was allowed and predicting none gives 0.94. Under half of the large changes had the right sign. The drops' works were divided by 0.78, for temperature. A real drop lies on the products of its reaction, while this film lies on the unreacted crystal. The angle was not scored, and the height and any barrier are unchecked.", "properties": {}}, "known_limit": "There is no Hubbard U, and no spin unless the metal is a magnet, so the oxide's metal ions at the cut face may be poorly described.", "work_of_adhesion_J_per_m2": 4.63, "work_to_part_J_per_m2": 4.63, "work_to_part_before_sides_relax_J_per_m2": 5.83, "work_to_part_by_PET_MAD_J_per_m2": 3.84, "given_back_as_sides_relax_J_per_m2": {"film": 0.23, "ceramic": 0.97}, "contact_angle_degrees": 68, "metal_surface_energy_J_per_m2": 3.37, "ceramic_surface_energy_mean_of_both_faces_J_per_m2": 2.69, "first_layer_above_highest_ceramic_atom_angstrom": 1.38, "first_layer_to_nearest_ceramic_atom": {"Mo–O": {"least_angstrom": 1.96, "mean_angstrom": 2.17, "film_atoms": 6, "film_atoms_near_the_least": 5, "near_means_within_angstrom": 0.35}, "Mo–Ir": {"least_angstrom": 2.66, "mean_angstrom": 2.77, "film_atoms": 6, "film_atoms_near_the_least": 6, "near_means_within_angstrom": 0.35}}, "in_the_top_angstrom_of_a_cell_of_the_bare_face": "1 O and 1 Ir", "area_angstrom2": 42.4, "film_principal_strains": [0.0062, 0.005], "angle_as_laid_between_film_shortest_in_plane_bond_and_face_shortest_repeat_degrees": 15.8, "k_mesh": [5, 3, 1], "crystals": ["IrO₂ is indexed in P42/mnm, with a = 4.473 Å, c = 3.159 Å, as DFT relaxed it. It started from the Crystallography Open Database's entry 2101854, which PET-MAD relaxed first."], "structure_relaxed_by_PET_MAD": {"cell_angstrom": [[-4.473, 3.159, 0.0], [-4.473, -6.318, 0.0], [0.0, 0.0, 27.674]], "elements": ["O", "O", "O", "Ir", "Ir", "Ir", "O", "O", "O", "O", "O", "O", "Ir", "Ir", "Ir", "O", "O", "O", "O", "O", "O", "Ir", "Ir", "Ir", "O", "O", "O", "O", "O", "O", "Ir", "Ir", "Ir", "O", "O", "O", "Mo", "Mo", "Mo", "Mo", "Mo", "Mo", "Mo", "Mo", "Mo", "Mo", "Mo", "Mo", "Mo", "Mo", "Mo", "Mo", "Mo", "Mo", "Mo", "Mo", "Mo", "Mo", "Mo", "Mo"], "positions_angstrom": [[-7.423, -3.162, 5.5], [-2.95, -0.003, 5.5], [-2.95, -3.162, 5.5], [-6.742, -1.583, 6.424], [-2.269, 1.576, 6.424], [-2.269, -1.583, 6.424], [-5.797, -3.162, 7.242], [-1.324, -0.002, 7.242], [-5.797, -0.002, 7.242], [-3.548, -4.739, 7.863], [-3.548, 1.579, 7.863], [-3.548, -1.58, 7.863], [-4.473, -3.16, 8.658], [-4.473, 3.159, 8.658], [-4.473, -0.0, 8.658], [-5.329, -1.58, 9.526], [-5.329, -4.739, 9.526], [-5.329, 1.58, 9.526], [-7.601, -3.16, 10.1], [-3.128, 0.002, 10.097], [-3.132, -3.163, 10.096], [-6.693, -1.578, 10.937], [-2.206, 1.579, 10.938], [-2.216, -1.576, 10.927], [-5.746, -3.154, 11.687], [-1.293, -0.011, 11.712], [-5.761, 0.013, 11.686], [-3.486, -4.738, 12.484], [-3.457, 1.573, 12.461], [-3.493, -1.582, 12.437], [-4.439, -3.139, 13.276], [0.107, -0.017, 13.32], [-4.387, -0.017, 13.219], [-5.6, -1.521, 13.874], [-5.532, -4.769, 13.865], [-5.44, 1.527, 14.095], [-8.364, -4.974, 15.503], [-10.772, -3.389, 15.468], [-11.377, -6.097, 15.507], [-12.005, -8.728, 15.5], [-8.991, -7.725, 15.506], [-14.385, -7.115, 15.638], [-6.803, -4.419, 17.771], [-9.007, -2.838, 17.665], [-9.746, -5.47, 17.678], [-10.468, -8.097, 17.752], [-11.965, -3.877, 17.729], [-12.71, -6.541, 17.698], [-8.272, -4.949, 19.952], [-10.508, -3.369, 19.952], [-11.254, -6.002, 19.952], [-11.999, -8.634, 19.952], [-9.017, -7.581, 19.952], [-14.236, -7.055, 19.952], [-6.781, -4.422, 22.174], [-9.017, -2.843, 22.174], [-9.763, -5.475, 22.174], [-10.508, -8.108, 22.174], [-11.999, -3.896, 22.174], [-12.745, -6.528, 22.174]]}, "structure_relaxed_by_DFT": {"cell_angstrom": [[-4.473, 3.159, 0.0], [-4.473, -6.318, 0.0], [0.0, 0.0, 27.674]], "elements": ["O", "O", "O", "Ir", "Ir", "Ir", "O", "O", "O", "O", "O", "O", "Ir", "Ir", "Ir", "O", "O", "O", "O", "O", "O", "Ir", "Ir", "Ir", "O", "O", "O", "O", "O", "O", "Ir", "Ir", "Ir", "O", "O", "O", "Mo", "Mo", "Mo", "Mo", "Mo", "Mo", "Mo", "Mo", "Mo", "Mo", "Mo", "Mo", "Mo", "Mo", "Mo", "Mo", "Mo", "Mo", "Mo", "Mo", "Mo", "Mo", "Mo", "Mo"], "positions_angstrom": [[-7.423, -3.162, 5.5], [-2.95, -0.003, 5.5], [-2.95, -3.162, 5.5], [-6.742, -1.583, 6.424], [-2.269, 1.576, 6.424], [-2.269, -1.583, 6.424], [-5.797, -3.162, 7.242], [-1.324, -0.002, 7.242], [-5.797, -0.002, 7.242], [-3.548, -4.739, 7.863], [-3.548, 1.579, 7.863], [-3.548, -1.58, 7.863], [-4.473, -3.16, 8.658], [-4.473, 3.159, 8.658], [-4.473, -0.0, 8.658], [-5.329, -1.58, 9.526], [-5.329, -4.739, 9.526], [-5.329, 1.58, 9.526], [-7.586, -3.164, 10.097], [-3.117, -0.001, 10.092], [-3.121, -3.163, 10.093], [-6.689, -1.582, 10.919], [-2.203, 1.568, 10.92], [-2.216, -1.576, 10.912], [-5.734, -3.164, 11.671], [-1.28, -0.014, 11.693], [-5.754, 0.008, 11.673], [-3.479, -4.741, 12.441], [-3.437, 1.551, 12.436], [-3.482, -1.581, 12.42], [-4.433, -3.151, 13.244], [0.139, -0.03, 13.28], [-4.404, -0.022, 13.181], [-5.644, -1.529, 13.886], [-5.515, -4.804, 13.815], [-5.475, 1.528, 14.089], [-8.323, -4.956, 15.466], [-10.727, -3.349, 15.464], [-11.317, -6.048, 15.402], [-11.908, -8.72, 15.428], [-8.929, -7.72, 15.47], [-14.351, -7.116, 15.584], [-6.817, -4.407, 17.729], [-9.019, -2.823, 17.633], [-9.762, -5.478, 17.638], [-10.485, -8.089, 17.691], [-11.976, -3.887, 17.684], [-12.726, -6.548, 17.657], [-8.284, -4.941, 19.892], [-10.521, -3.362, 19.892], [-11.266, -5.994, 19.892], [-12.012, -8.627, 19.892], [-9.03, -7.574, 19.892], [-14.248, -7.047, 19.892], [-6.793, -4.415, 22.115], [-9.03, -2.835, 22.115], [-9.775, -5.468, 22.115], [-10.521, -8.1, 22.115], [-12.012, -3.888, 22.115], [-12.757, -6.521, 22.115]]}, "notes_on_the_results": {"warnings": ["By PET-MAD's energies of known phases, these two would react, by 0.81 eV an atom. This is their contact before any new phase has grown."]}, "run_times": ["search of a film's placings with PET-MAD (60 atoms): 64 s on 16 vCPUs (AMD EPYC).", "r²SCAN+rVV10 relaxation of a slab, 5 runs (24 to 60 atoms): 51 to 351 s each on 16 vCPUs (Intel Xeon)."]}